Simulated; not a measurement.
{"what": "Modifying a surface, as before an etch: added Cl, on a monolayer of MoS₂", "coverage": "16 Cl atoms in the cell, which is 11.5 per nm², or 1 for each (1×1) cell of the unreconstructed face", "series": "The coverage changes, through 2, 4, 8, 12 and 16 in the cell.", "method": "Plane-wave PAW DFT in our DFT code, with a smooth cutoff centred on 570 eV, a Γ-centred 3×3 mesh, a dipole correction, and Gaussian smearing of 0.02 eV, extrapolated to zero. Slabs and gases were relaxed in r²SCAN+rVV10. RPBE, rev-vdW-DF2 and HSE06 are single points on the r²SCAN+rVV10 structures and lattice, and of those only rev-vdW-DF2 has dispersion. The cell keeps the untreated lattice, so a modified layer can be strained. Energies have no zero-point, thermal or spin–orbit terms, and none is a barrier. Each slab's energy had a search for lower electronic states, spin-polarised ones included (a lighter one in HSE06). Each gas is the lowest of a few shapes, in each functional's own lowest spin, which needn't be the measured ground state.", "starting_surface": "Mo₁₆S₃₂, over 139.5 Å². The sheet has the bulk crystal's lattice, and its lowest plane of atoms is held.", "search": "Basin hopping with short anneals, on the learned potentials PET-MAD-XS and PET-MAD-S (1.6), which have no spin, tried 30,579 structures, with the added atoms on the surface, in its bonds and beneath it. From the lowest, 200 more were tried on another learned potential. In at least one round the lowest there didn't count, as part of its layer had come off or stood too high. The lowest structures with other added elements were also tried here, first on a learned potential. The structure shown was missed by this coverage's own search, and made from the lowest with another element in the added one's place. The surface's own atoms could move, but none was added or lost. A structure didn't count if a molecule had come off, if two like added atoms had bonded, if one lay among the held atoms, or if it stood over 6 Å above the starting top. DFT calculated 17 of them and relaxed 6, with PET-MAD-S choosing the optimiser's steps. The lowest in this cell needn't be the real surface's form, nor one that it can reach.", "known_errors": "This surface's values haven't been checked against measurements. On elemental metals, r²SCAN+rVV10 overbound 14 measured adatoms by a mean 12% of their bonds (0.41 eV), and RPBE erred by 5%. Against nine measured enthalpies of reactions among main-group gases, the bare electronic energies were off by a mean 2% (0.16 eV) in r²SCAN+rVV10, 8% in RPBE, 5% in rev-vdW-DF2 and 2% in HSE06. Against four of tungsten's fluorides, which also lack spin–orbit coupling, r²SCAN+rVV10 overbound by a mean 7% (0.9 eV). Removal energies haven't been checked against measurements, and aren't etch rates. They can jump by several eV between coverages, with how well the hole heals. Of about 1,600 whose remaining atoms another calculation also reached, a fifth were over 10% lower with the rest in its lowest known form. RPBE's removal energies can be far below the others'. In one test each on Si, TiN and HfO₂, relaxing the slabs in RPBE at its own volume raised them by 1, 5 and 19% (up to 0.65 eV), which closed under a fifth of that difference. A second search, twice as hard and from another seed, ended over 0.05 eV a cell above or below the first in 3 of 78 plain overlayers, and in 33 of 76 rebuilt layers. Those 33 differed by a median 3% of the mean reaction energy (0.04 eV), and four by over 10%. On the same structures and one k-point, VASP differed from our DFT code by a mean 0.7% in both 173 reaction energies (0.01 eV) and 100 removal energies (0.03 eV). Lower structures can still have been missed. A rebuilt layer's shift of levels depends on the structure that its search ended in, which all the methods share. In 76 such layers a second search moved it by a mean 22% (0.24 eV) in r²SCAN+rVV10, and by up to 2 eV, with a change of sign. It moved 78 plain overlayers' shifts by a mean 4%, and seven of those by 0.05 to 0.5 eV.", "doubts": ["Some of these results are doubtful; see the notes after them."], "lowest_structure_in_r²SCAN+rVV10": "Back bonds broken in the cell: 28. Added atoms that lie beneath a neighbour: 8. Atoms other than H, N, O, S and halogens that lie over 1.2 Å from the starting places that they best match: 4 Mo (up to 5.7 Å; 4 lifted by over 1.5 Å, and at most 5.7). New bonds among the surface's own atoms: 4 S–S and 4 Mo–S. Part or all of the modified layer has lifted off, as a free sheet or ribbon of Mo₄S₄Cl₁₂ a cell, with no bond to the slab and 3.4 Å from its nearest atom, so all the values are for that, over the surface beneath.", "reaction_energies_eV (negative is downhill)": [{"reaction": "1/2 Cl₂(g) → Cl(surface)", "mean_from_the_starting_surface": {"r²SCAN+rVV10": -0.13, "RPBE": 0.23, "rev-vdW-DF2": -0.06, "HSE06": 0.25}, "methods_on_its_sign": "they disagree, though the two with dispersion agree", "mean_from_12_to_16_in_the_cell": {"r²SCAN+rVV10": -0.52, "RPBE": -0.04, "rev-vdW-DF2": -0.45, "HSE06": -0.02}}, {"reaction": "Cl(g) → Cl(surface)", "mean_from_the_starting_surface": {"r²SCAN+rVV10": -1.44, "RPBE": -1.06, "rev-vdW-DF2": -1.48, "HSE06": -1.05}, "methods_on_its_sign": "they agree"}, {"reaction": "HCl(g) → Cl(surface) + 1/2 H₂(g)", "mean_from_the_starting_surface": {"r²SCAN+rVV10": 0.83, "RPBE": 1.14, "rev-vdW-DF2": 0.8, "HSE06": 1.23}, "methods_on_its_sign": "they agree"}], "taking_off_an_atom": {"about": "The energy to take one atom of the surface into the gas, alone or with ligands from within 5 Å. PET-MAD-S ranked up to 12 unlike atoms that have enough within that reach, mostly with only their own and the nearest others, and DFT relaxed what the easiest of those left behind. That had no further search, so each value is an upper bound on its reaction's energy in this cell. A lone atom was taken from a modified site. Bonds and moves are net changes, since a like atom can drop into the hole. Only these products were tried.", "from_the_starting_surface": [{"leaves_as": "S(g)", "its_unpaired_electrons_in_r²SCAN+rVV10": 2, "energy_eV": {"r²SCAN+rVV10": 6.11, "RPBE": 5.17, "rev-vdW-DF2": 6.06, "HSE06": 5.93}, "methods_on_the_sign": "they agree", "bonds_cut": {"Mo–S": 3}, "atoms_tried": 1, "largest_move_of_the_rest_Å": 0.07}], "gave_no_value": ["MoCl₅", "SCl₂"]}, "the_modified_layer": {"about": "All in r²SCAN+rVV10, as means over each group. For the surface's own atoms, two numbers are the values before and after the modification. Bonds are judged by distance. A back bond joins two of the starting surface's atoms, other than H and terminal groups, and counts as broken once it's 25% longer or another atom has gone into it. ICOHP (more negative for a stronger covalent bond, and not a bond energy) and the bond order ICOBI come from our DFT code's own, still provisional projection, and compare only between bonds of the same elements. Bader's charges are left out where their basins are in doubt. Löwdin's depend on the projection, and show only trends.", "added_atoms": [{"atoms": "4 Cl, bonded to 1 Mo, with at least one of those over 0.6 Å above it", "height_over_those_Å": -2.16, "Bader_charge_e": -0.48, "Löwdin_charge_e": -0.27, "Cl–Mo": {"length_Å": 2.33, "ICOHP_eV": -4.16, "ICOBI": 0.77}}, {"atoms": "4 Cl, bonded to 2 Mo", "height_over_those_Å": 1.67, "Bader_charge_e": -0.49, "Löwdin_charge_e": -0.15, "Cl–Mo": {"length_Å": 2.445, "ICOHP_eV": -2.89, "ICOBI": 0.48}}, {"atoms": "4 Cl, bonded to 2 Mo, with at least one of those over 0.6 Å above it", "height_over_those_Å": -0.91, "Bader_charge_e": -0.52, "Löwdin_charge_e": -0.26, "Cl–Mo": {"length_Å": 2.48, "range_Å": [2.43, 2.53], "ICOHP_eV": -2.6, "ICOBI": 0.42}}, {"atoms": "4 Cl, bonded to 1 Mo", "height_over_those_Å": 1.88, "Bader_charge_e": -0.41, "Löwdin_charge_e": -0.18, "Cl–Mo": {"length_Å": 2.278, "ICOHP_eV": -4.73, "ICOBI": 0.92}}], "lowest_and_highest_added_atom_over_the_starting_top_Å": [0.04, 5.97], "mean_distance_to_the_nearest_like_added_atom_Å": {"Cl": 3.14}, "the_surface's_atoms": [{"atoms": "4 Mo, bonded to 2 Cl of the added atoms", "rise_Å": -0.06, "Bader_charge_e": [1.33, 1.49], "change_of_Löwdin_charge_e": 0.17, "size_of_the_Hirshfeld_moment_μB": [0, 0.24], "back_bonds_an_atom": {"before": 6.0, "kept": 4.0, "broken": 2.0}, "kept_back_bonds": {"to": "S", "length_Å": [2.403, 2.378], "ICOHP_eV": [-3.46, -3.84], "ICOBI": [0.652, 0.786]}}, {"atoms": "4 lifted Mo, bonded to 4 Cl of the added atoms", "rise_Å": 5.65, "Bader_charge_e": [1.33, 1.8], "change_of_Löwdin_charge_e": 0.4, "size_of_the_Hirshfeld_moment_μB": [0, 0.18], "back_bonds_an_atom": {"before": 6.0, "kept": 1.0, "broken": 5.0, "new": {"S": 1.0}}, "kept_back_bonds": {"to": "S", "length_Å": [2.403, 2.32], "ICOHP_eV": [-3.46, -4.48], "ICOBI": [0.652, 1.004]}}], "broken_back_bonds_in_the_cell": 28, "the_cell's_net_and_summed_absolute_moments_μB": {"after": [1.72, 2.5], "note": "No whole number of unpaired electrons gives that net moment for this count of electrons. It comes from partly filled bands on a coarse mesh, and needn't be real."}}, "levels_eV": {"about": "The edges are the highest filled and lowest empty levels on the mesh, from the vacuum over the top face.", "edges": {"r²SCAN+rVV10": {"before": {"whole_slab": [-6.16, -4.4]}, "after": "little or no gap, with the Fermi level at -6.21"}, "HSE06": {"before": {"whole_slab": [-6.38, -4.23]}, "after": "little or no gap, with the Fermi level at -6.48"}}, "rise_of_the_vacuum_level_over_the_held_atoms'_potential": {"r²SCAN+rVV10": 0.74, "RPBE": 0.72, "rev-vdW-DF2": 0.65, "HSE06": 1.0}}, "other_structures": {"others_that_r²SCAN+rVV10_relaxed_to_within_0.01_to_0.2_eV_a_cell": 0, "some_with_other_sites_or_bonds (which needn't be the next lowest)": [{"r²SCAN+rVV10_energy_above_this_one_eV_a_cell": 1.46, "added_atoms": "7 Cl bonded to 1 Mo; 3 Cl bonded to 1 Mo, with at least one of those over 0.6 Å above it; 3 Cl bonded to 1 S; 3 Cl bonded to 2 Mo. Broken bonds of the surface's own: 16. New ones: 3."}]}, "structure": {"about": "Relaxed in r²SCAN+rVV10, in Cartesian Å, and without its 0 deepest atoms.", "cell": [[12.693, 0.0, 0.0], [-6.346, 10.992, 0.0], [0.0, 0.0, 23.0]], "added": ["Cl 2.04 1.15 11.09", "Cl -2.75 9.45 11.09", "Cl 0.42 3.95 11.09", "Cl -1.13 6.64 11.09", "Cl -2.20 7.90 8.34", "Cl 0.98 2.40 8.34", "Cl -0.76 5.07 8.27", "Cl -3.93 10.56 8.27", "Cl 0.73 7.72 7.06", "Cl 3.90 2.22 7.06", "Cl -0.89 10.52 7.06", "Cl 2.28 5.03 7.06", "Cl -3.30 9.09 5.17", "Cl -0.13 3.59 5.17", "Cl -1.71 6.35 5.17", "Cl 1.47 0.85 5.16"], "others": ["S 2.15 6.75 10.02", "S 5.33 1.25 10.02", "S 0.37 9.38 9.90", "S 3.55 3.89 9.90", "Mo 1.46 4.72 9.22", "Mo -1.72 10.22 9.22", "Mo 0.05 7.15 9.22", "Mo 3.23 1.66 9.22", "S 7.87 0.88 5.14", "S 4.70 6.38 5.14", "S 6.28 3.63 5.14", "S 3.11 9.12 5.14", "S 9.49 3.65 5.11", "S 7.90 6.40 5.11", "S 6.32 9.15 5.11", "S 11.08 0.90 5.10", "S 1.28 6.20 3.95", "S -0.34 9.00 3.95", "S 4.45 0.71 3.95", "S 2.84 3.50 3.95", "Mo 7.92 4.57 3.57", "Mo 6.33 7.32 3.57", "Mo 9.50 1.82 3.57", "Mo 4.74 10.07 3.57", "Mo 1.68 10.13 3.51", "Mo 3.27 7.38 3.51", "Mo 6.44 1.89 3.51", "Mo 4.85 4.64 3.51", "Mo -1.63 4.56 3.50", "Mo -3.22 7.30 3.50", "Mo -4.80 10.05 3.50", "Mo -0.04 1.81 3.50", "S 7.93 6.41 2.01", "S 7.93 0.92 2.01", "S 6.35 3.67 2.01", "S 4.76 6.41 2.01", "S 9.52 3.67 2.01", "S -1.59 6.41 2.01", "S 0.00 9.16 2.01", "S 3.17 9.16 2.01", "S 1.59 6.41 2.01", "S -3.17 9.16 2.01", "S 6.35 9.16 2.01", "S 3.17 3.67 2.01", "S 4.76 0.92 2.01", "S 11.10 0.92 2.01", "S 0.00 3.67 2.01", "S 1.59 0.92 2.00"]}, "second_code": {"method": "r²SCAN+rVV10 single points on the same structures, in our DFT code and in VASP (600 eV), in eV. Both use one k-point, so they compare the codes and aren't converged values.", "1/2 Cl₂(g) → Cl(surface)": {"our DFT code": -0.14, "VASP": -0.14}}, "notes_on_the_results": {"doubts": ["It has little or no gap in r²SCAN+rVV10, and the mesh was chosen for a slab with one.", "In r²SCAN+rVV10 the program warned of: unconfirmed state.", "In RPBE the program warned of: unconfirmed state.", "In rev-vdW-DF2 the program warned of: unconfirmed state.", "In HSE06 the program warned of: excitonic instability."]}, "run_times": ["r²SCAN+rVV10 relaxation of the starting surface in our DFT code, with other functionals' single points (48 atoms): 445 s on 16 vCPUs (AMD EPYC).", "r²SCAN+rVV10 relaxations of a gas in our DFT code, with other functionals' single points, 5 runs (1 to 2 atoms): 29 to 640 s each on 8 vCPUs (AMD EPYC).", "relaxations with the treatment undone, on the learned potential PET-MAD-S (1.6): 28 s on 16 vCPUs (AMD EPYC 9755).", "r²SCAN+rVV10 relaxations of the surfaces that products leave behind, in our DFT code, with other functionals' single points, 2 runs (47 to 58 atoms): 593 to 3,141 s each on 16 vCPUs (AMD EPYC, Intel Xeon 6975P-C).", "HSE06 single points in our DFT code, from r²SCAN+rVV10's states, 2 runs (47 to 64 atoms): 60 to 154 s each on one H100.", "basin hopping on the learned potentials PET-MAD-XS and PET-MAD-S (1.6), 2 runs (64 atoms): 1,544 to 1,834 s each on 16 vCPUs (AMD EPYC, Intel Xeon).", "relaxations with a learned potential, and not DFT, 2 runs (64 atoms): 3 to 42 s each on one shared H100.", "r²SCAN+rVV10 relaxations of a coverage's candidates in our DFT code, with other functionals' single points, 2 runs (64 atoms): 4,168 to 10,105 s each on 16 vCPUs (AMD EPYC).", "a look for atoms to remove, on the learned potential PET-MAD-S (1.6): 75 s on 16 vCPUs (AMD EPYC 9755).", "single point with r²SCAN+rVV10 in our DFT code, 2 runs (48 to 64 atoms): 110 to 1,504 s each on 16 vCPUs (AMD EPYC, Intel Xeon 6975P-C)."]}